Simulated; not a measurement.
{"series": "recombinative desorption, as the face changes (reaction: Br* + H* → HBr(g); crystal: Si; cover of the other sites: none; site's atoms: Ge and Ge)", "what_changes": "the face", "about": "These values are gathered from the members' own records, and the series may have further members that aren't given here. A pair of members is compared in the methods that have both. The methods disagree on it if two put it in opposite orders, each by more than any stated margin, and it's otherwise too close to tell if one is within that margin. Signs are counted likewise. A percentage is null where the mean size is within the margin. Agreement between methods doesn't show that they're right.", "quantities": [{"quantity": "the largest rise on the whole way from the reactants to the products, any desorption included, in eV", "methods_and_checks": ["Plane-wave PAW DFT on slabs in the DFT code, with no zero-point terms. A learned potential proposed the structures, r²SCAN+rVV10 converged them, and any other method is a single point on those. This sort of step missed our check against measurements. Against 6 measured barriers to the desorption of H₂ from Si, Ge and diamond, and of HCl and HBr from Ge, with zero-point terms added and the lowest of our mechanisms for each, r²SCAN+rVV10 was off by 0.33 eV on average (15% of their mean size), and too high in 4. On the same structures the error was 0.34 eV (15%) in HSE06-D3(BJ), 0.43 eV (19%) in rev-vdW-DF2, 0.49 eV (21%) in RPBE. Of 8 differences over 0.3 eV between those cases, r²SCAN+rVV10 had the right sign in 8, and was off by 0.63 eV (39%) on average. Most of the references rest on desorption peaks with an assumed prefactor, and are uncertain by about 15%. The largest misses, on diamond, are each for one mechanism. RPBE has no dispersion term, so can put a state that dispersion binds, as it does a large adsorbed molecule, far too high. The methods' agreement is therefore also counted without it."], "members": [{"member": "(001)-2×1 with rebonded SB steps, at two neighbouring rebonded atoms at a step's foot (Ge–Br and Ge–H)", "note": "No saddle was found. Its own record lists a doubt.", "r²SCAN+rVV10": 2.31, "HSE06-D3(BJ)": 2.31, "rev-vdW-DF2": 1.97, "RPBE": 1.63}, {"member": "(001)-2×1, at the two atoms of one dimer (Ge–Br and Ge–H)", "note": "No saddle was found.", "r²SCAN+rVV10": 2.16, "HSE06-D3(BJ)": 2.17, "rev-vdW-DF2": 1.84, "RPBE": 1.47}], "agreement": {"margin": 0.03, "all methods but RPBE": {"on_each_member's_sign": {"agree": 2, "disagree": 0}, "on_each_pair's_order": {"agree": 1, "disagree": 0}}, "all methods": {"on_each_member's_sign": {"agree": 2, "disagree": 0}, "on_each_pair's_order": {"agree": 1, "disagree": 0}}, "HSE06-D3(BJ) against r²SCAN+rVV10": {"on_each_member's_sign": {"agree": 2, "disagree": 0}, "on_each_pair's_order": {"agree": 1, "disagree": 0}, "mean_difference": 0.005, "mean_absolute_difference_as_percent_of_the_mean_size": 0.2, "mean_absolute_difference_in_changes_between_members_as_percent_of_their_mean_size": 6.7}, "rev-vdW-DF2 against r²SCAN+rVV10": {"on_each_member's_sign": {"agree": 2, "disagree": 0}, "on_each_pair's_order": {"agree": 1, "disagree": 0}, "mean_difference": -0.33, "mean_absolute_difference_as_percent_of_the_mean_size": 14.8, "mean_absolute_difference_in_changes_between_members_as_percent_of_their_mean_size": 13.3}, "RPBE against r²SCAN+rVV10": {"on_each_member's_sign": {"agree": 2, "disagree": 0}, "on_each_pair's_order": {"agree": 1, "disagree": 0}, "mean_difference": -0.685, "mean_absolute_difference_as_percent_of_the_mean_size": 30.6, "mean_absolute_difference_in_changes_between_members_as_percent_of_their_mean_size": 6.7}}}, {"quantity": "the reaction energy, in eV", "methods_and_checks": ["Plane-wave PAW DFT on slabs in the DFT code, with no zero-point terms. A learned potential proposed the structures, r²SCAN+rVV10 converged them, and any other method is a single point on those. This sort of step missed our check against measurements. Against 6 measured barriers to the desorption of H₂ from Si, Ge and diamond, and of HCl and HBr from Ge, with zero-point terms added and the lowest of our mechanisms for each, r²SCAN+rVV10 was off by 0.33 eV on average (15% of their mean size), and too high in 4. On the same structures the error was 0.34 eV (15%) in HSE06-D3(BJ), 0.43 eV (19%) in rev-vdW-DF2, 0.49 eV (21%) in RPBE. Of 8 differences over 0.3 eV between those cases, r²SCAN+rVV10 had the right sign in 8, and was off by 0.63 eV (39%) on average. Most of the references rest on desorption peaks with an assumed prefactor, and are uncertain by about 15%. The largest misses, on diamond, are each for one mechanism. RPBE has no dispersion term, so can put a state that dispersion binds, as it does a large adsorbed molecule, far too high. The methods' agreement is therefore also counted without it."], "members": [{"member": "(001)-2×1 with rebonded SB steps, at two neighbouring rebonded atoms at a step's foot (Ge–Br and Ge–H)", "note": "Its own record lists a doubt.", "r²SCAN+rVV10": 2.31, "HSE06-D3(BJ)": 2.31, "rev-vdW-DF2": 1.97, "RPBE": 1.63}, {"member": "(001)-2×1, at the two atoms of one dimer (Ge–Br and Ge–H)", "r²SCAN+rVV10": 2.16, "HSE06-D3(BJ)": 2.17, "rev-vdW-DF2": 1.84, "RPBE": 1.47}], "agreement": {"margin": 0.03, "all methods but RPBE": {"on_each_member's_sign": {"agree": 2, "disagree": 0}, "on_each_pair's_order": {"agree": 1, "disagree": 0}}, "all methods": {"on_each_member's_sign": {"agree": 2, "disagree": 0}, "on_each_pair's_order": {"agree": 1, "disagree": 0}}, "HSE06-D3(BJ) against r²SCAN+rVV10": {"on_each_member's_sign": {"agree": 2, "disagree": 0}, "on_each_pair's_order": {"agree": 1, "disagree": 0}, "mean_difference": 0.005, "mean_absolute_difference_as_percent_of_the_mean_size": 0.2, "mean_absolute_difference_in_changes_between_members_as_percent_of_their_mean_size": 6.7}, "rev-vdW-DF2 against r²SCAN+rVV10": {"on_each_member's_sign": {"agree": 2, "disagree": 0}, "on_each_pair's_order": {"agree": 1, "disagree": 0}, "mean_difference": -0.33, "mean_absolute_difference_as_percent_of_the_mean_size": 14.8, "mean_absolute_difference_in_changes_between_members_as_percent_of_their_mean_size": 13.3}, "RPBE against r²SCAN+rVV10": {"on_each_member's_sign": {"agree": 2, "disagree": 0}, "on_each_pair's_order": {"agree": 1, "disagree": 0}, "mean_difference": -0.685, "mean_absolute_difference_as_percent_of_the_mean_size": 30.6, "mean_absolute_difference_in_changes_between_members_as_percent_of_their_mean_size": 6.7}}}]}